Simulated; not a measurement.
{"title": "A matched pair for the selective deposition of HfO₂: HfCl₄, with toluidine as the inhibitor, on Cu(111) and on HfO₂", "precursor": "HfCl₄ [hafnium tetrachloride]", "inhibitor": "toluidine [p-toluidine]", "series": ["Selective deposition: HfCl₄ [hafnium tetrachloride], after each inhibitor, on two surfaces. The first is bare Cu(111), and the second is amorphous HfO₂ with 6.7 OH per nm²"], "method": "Plane-wave PAW DFT, on periodic slabs. Learned potentials quenched any glass and proposed the poses and paths, and r²SCAN+rVV10 refined the lowest, so it gives the structures, bond lengths and charges. The other functionals' energies are single points on those structures, with hybrids only where the slab has a gap. A lower pose or path may exist, and only a few sorts of first reaction were searched. On a layer those were up to three sorts at what is left of the surface, and one attack on the inhibitor.", "known_errors": "Such calculations failed our test of whether they predict a measured selectivity. A kinetic rule, which we fixed beforehand, turned their energies into a call of growth on one surface, on the other, or with no selectivity. It was right for 22 of 50 published cases (44%), where always saying “no selectivity” is right for 25. Of the 25 selective cases it got 6 and had 3 backwards, and it called 9 of the other 25 selective. Where all the functionals agreed it was right for 19 of 38. On 24 further cases it got 11, as does that same guess. This tests the slabs, the energies and that rule together, and says nothing of any one energy's accuracy. The simpler comparisons of rates that are given here weren't tested themselves, and neither they nor the methods' agreement should be read as a forecast of whether or where a film grows. Each surface is one small, ideal patch, which is taken to stay as it is. A rate is that of the most reactive site that was found, however scarce, so a face with few such sites can seem as reactive as one with many. Steps, grain boundaries, dirt, later reactions, the precursor's decomposition in the gas and the growth of nuclei are left out, so a ratio of first steps' rates isn't a film's selectivity. This method's transition states missed our check against measurements: r²SCAN+rVV10 put 18 of 19, mostly of small molecules on silicon and metals, lower against the gas than experiments do, and was off by 0.38 eV on average (76% of their mean size, or 3.7 decades in a rate at 250 °C), and rev-vdW-DF2 by 0.30 eV (59%). A second check judged r²SCAN+rVV10's mean errors by pass marks that we fixed beforehand. Its measurements are mostly of small molecules, and its desorptions mostly of weakly bound ones, near 200 K. The 55 free-energy barriers to desorption from metals were 22% off, mostly too high, which passes, but is no better than guessing one value for all (rev-vdW-DF2 was 30% off, mostly too low, and misses). Without Au and Ag r²SCAN+rVV10's error is 32%, which would miss. The 31 on bare oxides and graphite were 18% off, which passes (rev-vdW-DF2 was 29% off, and misses). The 20 prefactors of desorption were 1.5 decades off, mostly too high, which only just passes, but is no better than guessing one value for all. The 16 free-energy barriers to a first reaction on metals were 26% off, mostly too low, which misses (rev-vdW-DF2 was 26% off, mostly too low, and misses). The 14 free-energy barriers to a layer's decomposition on metals were 51% off, mostly too high, which misses, and is no better than guessing one value for all (rev-vdW-DF2 was 50% off, and misses). The worst was four times too high, in a perfect layer that left its fragments no free site, and 3 more layers gave no value. The 10 chances that a precursor reacts at a collision were 4.2 decades off, too high in 8, which misses, and is no better than guessing one value for all (rev-vdW-DF2 was 4.0 decades off, too high in 8, and misses). About half of those references are our estimates from the dose that saturates a face, whereas the calculation is for its best site. The 12 chances that H₂ or CH₄ reacts at a collision with a metal were 1.6 decades off, too high in 12, which passes (rev-vdW-DF2 was 1.0 decades off, too high in 10, and passes). The 43 full layers' densities were 27% off, which misses. On metals the outcome was right for 42 of 43 molecules that react on heating, and 18 of 27 that leave whole, which misses. Another 5 of its slowest cases hadn't ended. No rate was checked for a precursor of Mo, Ru or Hf, on a native oxide, or for any precursor on a layer.", "definitions": "Energies are electronic ones, in eV, with no zero-point term. A binding energy, a top and a reaction energy count from the surface and the molecule apart, and are negative where they lie lower. A reaction's top is its highest saddle, or what stands in for one, and its products may lie higher still. Its barrier is that top above the whole molecule's bound state, as it's given. No barrier was searched between that state and the gas or a path's start, so the desorption barrier is taken as the binding's size. A reaction's values are those of the site where its path was followed, and its product may lie lower at another. A table of the fastest reaction's rates takes each method's own fastest at each temperature. But on a layer each reaction's way in from the gas was followed too, and gives the top where it's the harder step. A layer's loss counts from the intact layer, with any co-reactant apart. It's that of one of the better-held molecules, so a weaker one may go sooner, and the last ones later. A method that has no value for it is given r²SCAN+rVV10's in the fates. Those and the uptakes are a freshly dosed layer's, before any co-reactant. A star marks what is bound to the surface, and ·H a molecule or ligand that has taken up a hydrogen.", "rates": {"about": "Rates are by transition-state theory, from each named method's energies on r²SCAN+rVV10's structures, with a value for each temperature. The spread is the range of the methods' logarithms. rev-vdW-DF2 and optB88-vdW are close kin, so their agreement shows little. Gases are ideal, with their translation, rigid rotation, symmetry number and spin. Calculated vibrations are r²SCAN+rVV10's harmonic ones, of the whole molecule and of the surface's light atoms that it engages. A small imaginary one counts as real, and any under 50 cm⁻¹ is raised to that. Vibrations from the clean face are r²SCAN+rVV10's harmonic ones for the same sort of state without the inhibitor, so they leave out any entropy that crowding takes. Estimated vibrations come from a rule of ours, which turns a gas's rigid motions into soft vibrations and is fitted to calculated ones, so their prefactors are only typical ones. On 919 calculated states, most of them outside that fit, it misses the free energy's thermal part by 12% on average (about 13-fold in a rate at 280 °C), and by far more with bulky ligands, so it's shifted to match a like calculated state where there is one. Every site is taken to cover 0.2 nm², to match the calculated one, to ignore its neighbours and to trap each molecule that strikes it while it's empty. Desorption follows from that by detailed balance. “At once” marks a constant over kT/h, about 10¹³ s⁻¹, where this theory fails and no spread is given. A reaction's rate is how fast an unreacted site is converted for good, if that were its only reaction. A product can fall back until its by-product leaves, or until a further step uses it up, which is assumed to take a second. Only the time that a site spends unreacted is counted, unless a reaction's note says otherwise, so a rate can exceed that step's. A layer's group that leaves as a molecule counts as lost only once it's in the gas. An H atom that splits off an arriving molecule on a metal is assumed not to return. The rate includes the wait for a molecule, so it can't exceed the collisions, and methods that all reach that limit may still differ on the barrier. Tunnelling, other conformers and a weakly bound molecule's free gliding are left out, so the spread isn't the whole error. These are single steps on an ideal face, and not rates of growth.", "celsius": [150, 250, 350], "pressures_Pa": {"precursor": 10, "inhibitor": 100}}, "surfaces": {"Cu(111)": {"is": "bare Cu(111)", "work_function_eV": {"r²SCAN+rVV10": 4.93}}, "HfO₂": {"is": "amorphous HfO₂ with 6.7 OH per nm²", "note": "This is one patch of 1.2 nm² of one glass, whose sites differ from each other and from other patches'.", "slab's_band_edges_from_the_vacuum_eV": {"r²SCAN+rVV10": {"highest_filled": -5.69, "lowest_empty": -1.4}, "HSE06-D3(BJ)": {"highest_filled": -6.39, "lowest_empty": -1.07}}}}, "precursor_on_the_clean_surfaces": {"Cu(111)": {"cell": "0.88 nm², 64 atoms before the gas, 4×4 k-points and 510 eV", "whole_molecule": {"held_by": "4 bonds between its Hf and the face's Cu and 3 bonds between its Cl and the face's Cu", "shortest_distances_Å": {"its Hf to the face's Cu": 2.51, "its Cl to the face's Cu": 2.43}, "its_most_stretched_bond": "Hf–Cl, by 8%", "bader_charge_of_the_bound_molecule_e": -0.3, "binding_energy_eV": {"r²SCAN+rVV10": -1.24, "rev-vdW-DF2": -0.72, "optB88-vdW": -0.78, "spread": "0.52 eV (42%)"}, "vibrations": "calculated", "desorption": {"log10_prefactor_per_second_at_250_C": 16.5, "log10_rate_constant_per_second": {"r²SCAN+rVV10": [3.0, 5.6, 7.4], "rev-vdW-DF2": [9.2, 10.6, 11.6], "optB88-vdW": [8.5, 10.1, 11.1], "spread": [6.2, 5.0, 4.2]}}}, "fastest_reaction_by_r²SCAN+rVV10_at_250_C": {"equation": "HfCl₄ → HfCl₃* + Cl*", "doubts": ["Some of these results are doubtful; see the notes after them."], "sort": "scission of its Hf–Cl bond", "lengths_at_its_top_Å": {"Hf–Cl, parting": 2.95}, "bader_charge_of_the_gas's_atoms_at_its_end_e": -0.21, "reaction_energy_eV": {"r²SCAN+rVV10": -1.19, "rev-vdW-DF2": -0.71, "optB88-vdW": -0.77, "spread": "0.48 eV (40%)"}, "vibrations": "calculated", "log10_prefactor_per_second_at_250_C": 12.8, "notes_on_the_results": {"doubts": ["By r²SCAN+rVV10 at 250 °C its product mostly falls back, so its rate rests on the assumed further step, and would be higher if that is quicker, as when its parts move apart on the metal or one of them desorbs."]}}}, "HfO₂": {"cell": "1.19 nm², 105 atoms before the gas, 1×1 k-points and 540 eV", "whole_molecule": {"held_by": "2 bonds between its Hf and the face's O, 1 bond between its Cl and the face's Hf and 2 hydrogen bonds between its Cl and the face's H", "shortest_distances_Å": {"its Hf to the face's O": 2.13, "its Cl to the face's Hf": 2.75, "its Cl to the face's H": 2.24}, "its_most_stretched_bond": "Hf–Cl, by 9%", "bader_charge_of_the_bound_molecule_e": -0.12, "binding_energy_eV": {"r²SCAN+rVV10": -2.85, "rev-vdW-DF2": -2.36, "optB88-vdW": -2.59, "HSE06-D3(BJ)": -3.03, "ωB97M-V": -3.01, "spread": "0.67 eV (24%)"}, "vibrations": "calculated", "desorption": {"log10_prefactor_per_second_at_250_C": 17.6, "log10_rate_constant_per_second": {"r²SCAN+rVV10": [-15.0, -8.7, -4.5], "rev-vdW-DF2": [-9.2, -4.1, -0.6], "optB88-vdW": [-11.9, -6.3, -2.5], "HSE06-D3(BJ)": [-17.2, -10.5, -6.0], "ωB97M-V": [-16.9, -10.3]}}}, "fastest_reaction_by_r²SCAN+rVV10_at_250_C": {"equation": "O–H* + HfCl₄ → O–HfCl₃* + HCl", "sort": "exchange of its Cl with the face's O–H", "lengths_at_its_top_Å": {"O–H, parting": 1.39, "H–Cl, forming": 1.43, "Hf–O, forming": 1.88}, "reaction_energy_with_the_by_product_in_the_gas_eV": {"r²SCAN+rVV10": -1.53, "rev-vdW-DF2": -1.23, "optB88-vdW": -1.38, "HSE06-D3(BJ)": -1.68, "ωB97M-V": -1.65, "spread": "0.45 eV (29%)"}, "desorption_barrier_of_the_by_product_eV": {"r²SCAN+rVV10": 0.39, "rev-vdW-DF2": 0.37, "optB88-vdW": 0.41, "HSE06-D3(BJ)": 0.42, "ωB97M-V": 0.34, "spread": "0.08 eV (21%)"}, "vibrations": "calculated", "log10_prefactor_per_second_at_250_C": 12.5}, "other_reactions": [{"equation": "HfCl₄ → HfCl₃* + Cl*", "r²SCAN+rVV10": {"reaction_energy_eV": -2.65}, "notes_on_the_results": {"doubts": ["At 250 °C its product mostly falls back."]}}]}}, "inhibitor_on_the_clean_surfaces": {"Cu(111)": {"cell": "0.88 nm², 64 atoms before the gas, 4×4 k-points and 510 eV", "whole_molecule": {"held_by": "1 bond between its N and the face's Cu", "shortest_distances_Å": {"its N to the face's Cu": 2.19}, "bader_charge_of_the_bound_molecule_e": 0.04, "binding_energy_eV": {"r²SCAN+rVV10": -1.32, "rev-vdW-DF2": -0.98, "optB88-vdW": -1.1, "spread": "0.34 eV (26%)"}, "vibrations": "calculated", "desorption": {"log10_prefactor_per_second_at_250_C": 17.8, "log10_rate_constant_per_second": {"r²SCAN+rVV10": [3.2, 6.0, 7.9], "rev-vdW-DF2": [7.3, 9.3, 10.7], "optB88-vdW": [5.8, 8.2, 9.7], "spread": [4.1, 3.3, 2.8]}}}, "fastest_reaction_by_r²SCAN+rVV10_at_250_C": {"equation": "toluidine → C₇H₈N* + H*, by C–H scission", "doubts": ["Some of these results are doubtful; see the notes after them."], "sort": "scission of one of its C–H bonds", "lengths_at_its_top_Å": {"C–H, parting": 1.84}, "bader_charge_of_the_gas's_atoms_at_its_end_e": -0.64, "reaction_energy_eV": {"r²SCAN+rVV10": -0.82, "rev-vdW-DF2": -0.17, "optB88-vdW": -0.07, "spread": "0.75 eV (91%)"}, "vibrations": "calculated", "log10_prefactor_per_second_at_250_C": 12.8, "notes_on_the_results": {"doubts": ["By r²SCAN+rVV10 at 250 °C its H could return within a second, so its rate holds only if that H is carried off."]}}, "other_reactions": [{"equation": "toluidine → C₇H₈N* + H*, by N–H scission", "doubts": ["Some of these results are doubtful; see the notes after them."], "r²SCAN+rVV10": {"reaction_energy_eV": -0.94}, "notes_on_the_results": {"doubts": ["Its reaction energy is that of a lower form of the product, to which no way was calculated."]}}]}, "HfO₂": {"cell": "1.19 nm², 105 atoms before the gas, 1×1 k-points and 540 eV", "whole_molecule": {"held_by": "1 bond between its N and the face's Hf and 1 hydrogen bond between its H and the face's O", "shortest_distances_Å": {"its N to the face's Hf": 2.46, "its H to the face's O": 1.94}, "bader_charge_of_the_bound_molecule_e": 0.05, "binding_energy_eV": {"r²SCAN+rVV10": -1.54, "rev-vdW-DF2": -1.3, "optB88-vdW": -1.57, "ωB97M-V": -1.66}, "vibrations": "calculated", "desorption": {"log10_prefactor_per_second_at_250_C": 18.8, "log10_rate_constant_per_second": {"r²SCAN+rVV10": [1.9, 5.1, 7.3], "rev-vdW-DF2": [4.8, 7.5, 9.3], "optB88-vdW": [1.5, 4.8, 7.0], "HSE06-D3(BJ)": [0.0, 3.6, 6.0], "ωB97M-V": [0.5, 4.0, 6.3], "spread": [4.8, 3.9, 3.3]}}}, "fastest_reaction_by_r²SCAN+rVV10_at_250_C": {"equation": "OH* + toluidine → C₇H₈N* + H₂O", "doubts": ["Some of these results are doubtful; see the notes after them."], "sort": "condensation of its N–H with the face's O–H group", "lengths_at_its_top_Å": {"N–H, parting": 1.46, "H–O, forming": 1.1, "Hf–N, forming": 2.27}, "the_same_with_the_product_settled_to_a_lower_form_which_the_rates_do_not_use_eV": {"r²SCAN+rVV10": 0.21, "rev-vdW-DF2": 0.32, "optB88-vdW": 0.21, "HSE06-D3(BJ)": 0.01, "ωB97M-V": 0.17, "spread": "0.31 eV (148%)"}, "vibrations": "calculated", "log10_prefactor_per_second_at_250_C": 12.8, "notes_on_the_results": {"doubts": ["Its rate has the by-product leave before the product takes its settled form. If the two go together, the reaction may last more readily than its rate says, by up to 3.0 decades in r²SCAN+rVV10 at 250 °C."]}}, "other_reactions": [{"equation": "toluidine → toluidine*, which only swaps a proton with the face", "r²SCAN+rVV10": {"reaction_energy_eV": -1.54}, "notes_on_the_results": {"doubts": ["At 250 °C its product mostly falls back.", "Bonds other than its own changed too, and the energies include that.", "Its product is the whole molecule again, so its energy is no scission's, and its rate is only that of the swap."]}}]}}, "inhibitor_layers": {"Cu(111)": {"height_Å": 6.7, "bonds_to_the_face": {"N–Cu": {"for_each_molecule": 2.0, "mean_Å": 2.02}}, "share_of_the_face_hidden_from_above": 1.0, "widest_opening_from_above_Å": 0.4, "widest_opening_with_one_missing_Å": 1.6, "energy_of_adding_the_first_eV": {"r²SCAN+rVV10": -0.64, "rev-vdW-DF2": -0.21, "optB88-vdW": -0.28, "spread": "0.43 eV (67%)"}}, "HfO₂": {"form": "a layer of C₇H₈N from toluidine, held by N–Hf bonds, in place of some of the face's OH (toluidine + OH* → C₇H₈N* + H₂O)", "molecules_in_the_cell": 5, "molecules_per_nm2": 4.2, "height_Å": 5.1, "bonds_to_the_face": {"N–Hf": {"for_each_molecule": 1.6, "mean_Å": 2.26}, "C–Hf": {"for_each_molecule": 0.2, "mean_Å": 2.74}}, "hydrogen_bonds": {"its N–H to the face's O": {"for_each_molecule": 0.2, "mean_Å": 2.11}}, "share_of_the_face_hidden_from_above": 0.98, "widest_opening_from_above_Å": 0.4, "widest_opening_with_one_missing_Å": 2.7, "face's_protons_left_in_the_cell": {"O–H": 3}, "energy_of_adding_the_first_eV": {"r²SCAN+rVV10": 0.21, "rev-vdW-DF2": 0.32, "optB88-vdW": 0.21, "HSE06-D3(BJ)": 0.0, "ωB97M-V": 0.17, "spread": "0.32 eV (152%)"}, "loss_by_heat": {"equation": "C₇H₈N* + H* → toluidine", "note": "In r²SCAN+rVV10 its top is crossed far faster than this, and the rate is set by the escape of what leaves.", "reaction_energy_with_the_by_product_adsorbed_eV": {"r²SCAN+rVV10": 0.32, "rev-vdW-DF2": 0.27, "optB88-vdW": 0.27, "HSE06-D3(BJ)": 0.33, "ωB97M-V": 0.31, "spread": "0.06 eV (19%)"}, "reaction_energy_with_the_by_product_in_the_gas_eV": {"r²SCAN+rVV10": 1.54, "rev-vdW-DF2": 1.27, "optB88-vdW": 1.59, "HSE06-D3(BJ)": 1.51, "ωB97M-V": 1.72, "spread": "0.45 eV (29%)"}, "vibrations": "calculated", "log10_rate_per_molecule_per_second": {"r²SCAN+rVV10": [1.5, 4.9, 7.1], "rev-vdW-DF2": [4.8, 7.4, 8.8], "optB88-vdW": [1.0, 4.4, 6.7], "HSE06-D3(BJ)": [1.9, 5.2, 7.3], "ωB97M-V": [-0.6, 3.2, 5.7], "spread": [5.4, 4.2, 3.1]}}, "notes_on_the_results": {"doubts": ["At 200 °C, with the inhibitor at 100 Pa and what it gives off at 0.1 Pa, this layer's free energy is about 0.9 eV a cell above that of the clean face, by r²SCAN+rVV10 and a lone molecule's thermal terms. So it would fill only with more of the inhibitor, or less of that gas."]}}}, "precursor_on_a_full_layer": {"Cu(111)": {"cell": "1.48 nm², with 204 atoms in the slab and its layer, 2×2 k-points and a cutoff of 510 eV", "whole_molecule": {"held_by": "no bond or hydrogen bond, going by distances", "shortest_distances_Å": {"its Hf to an inhibitor's H": 3.34}, "height_of_its_Hf_above_the_undisturbed_layer's_highest_heavy_atom_Å": 2.8, "bader_charge_of_the_bound_molecule_e": 0.0, "binding_energy_eV": {"r²SCAN+rVV10": -0.35, "rev-vdW-DF2": -0.31, "optB88-vdW": -0.47, "spread": "0.16 eV (46%)"}, "vibrations": "estimated", "desorption": {"log10_rate_constant_per_second": {"r²SCAN+rVV10": ["at once", "at once", "at once"], "rev-vdW-DF2": ["at once", "at once", "at once"], "optB88-vdW": [12.2, "at once", "at once"]}}}}, "HfO₂": {"note": "These take the layer as given, though r²SCAN+rVV10 doesn't show it to stay at 150 or 250 or 350 °C.", "cell": "1.19 nm², with 175 atoms in the slab and its layer, 1×1 k-points and a cutoff of 540 eV", "not_searched": ["The products of scission of its Hf–Cl bond didn't keep their bonds as DFT relaxed them."], "whole_molecule": {"held_by": "no bond or hydrogen bond, going by distances", "shortest_distances_Å": {"its Cl to an inhibitor's H": 2.74}, "height_of_its_Hf_above_the_undisturbed_layer's_highest_heavy_atom_Å": 2.3, "bader_charge_of_the_bound_molecule_e": 0.01, "binding_energy_eV": {"r²SCAN+rVV10": -0.39, "rev-vdW-DF2": -0.35, "optB88-vdW": -0.53, "HSE06-D3(BJ)": -0.5, "ωB97M-V": -0.45, "spread": "0.18 eV (46%)"}, "vibrations": "estimated", "desorption": {"log10_rate_constant_per_second": {"r²SCAN+rVV10": ["at once", "at once", "at once"], "rev-vdW-DF2": ["at once", "at once", "at once"], "optB88-vdW": [11.5, 12.4, 13.1], "HSE06-D3(BJ)": [11.9, 12.8, "at once"], "ωB97M-V": [12.4, "at once", "at once"]}}}, "fastest_reaction_by_r²SCAN+rVV10_at_250_C": {"equation": "[C₇H₈N]* + HfCl₄ → Cl* + [C₇H₈N]HfCl₃, where the inhibitor's group is in square brackets", "doubts": ["Some of these results are doubtful; see the notes after them."], "sort": "an attack at the N that anchors the inhibitor, with a ligand going to the face's Hf", "lengths_at_its_top_Å": {"Hf–Cl, parting": 2.43, "Hf–N, forming": 2.92, "Cl–Hf, forming": 4.16}, "reaction_energy_with_the_by_product_in_the_gas_eV": {"r²SCAN+rVV10": 0.28, "rev-vdW-DF2": 0.22, "optB88-vdW": 0.44, "HSE06-D3(BJ)": 0.26, "ωB97M-V": 0.37, "spread": "0.22 eV (79%)"}, "vibrations": "calculated and estimated", "log10_prefactor_per_second_at_250_C": 11.1, "notes_on_the_results": {"doubts": ["Its saddle wasn't followed down to the reactants and the products.", "The surface without what leaves was built afresh from the undisturbed layer, which gave a lower form than the search's own. No path to that form was searched.", "Other bonds changed too, or an inhibitor was pushed up, and the energies include that."]}}, "other_reactions": [{"equation": "O–H* + HfCl₄ → O–HfCl₃* + HCl", "doubts": ["Some of these results are doubtful; see the notes after them."], "r²SCAN+rVV10": {"reaction_energy_with_the_by_product_in_the_gas_eV": 0.72}, "notes_on_the_results": {"doubts": ["Its saddle wasn't followed down to the reactants and the products.", "Other bonds changed too, or an inhibitor was pushed up, and the energies include that."]}}]}}, "precursor_on_a_layer_with_one_molecule_missing": {"Cu(111)": {"cell": "1.48 nm², with 188 atoms in the slab and its layer, 2×2 k-points and a cutoff of 510 eV", "not_searched": ["The products of scission of its Hf–Cl bond didn't keep their bonds as DFT relaxed them."], "whole_molecule": {"held_by": "no bond or hydrogen bond, going by distances", "shortest_distances_Å": {"its Hf to an inhibitor's C": 3.49}, "height_of_its_Hf_above_the_undisturbed_layer's_highest_heavy_atom_Å": 0.2, "bader_charge_of_the_bound_molecule_e": -0.03, "binding_energy_eV": {"r²SCAN+rVV10": -0.55, "rev-vdW-DF2": -0.44, "optB88-vdW": -0.64, "spread": "0.20 eV (36%)"}, "vibrations": "estimated", "desorption": {"log10_prefactor_per_second_at_250_C": 16.5, "log10_rate_constant_per_second": {"r²SCAN+rVV10": [11.2, 12.3, 12.9], "rev-vdW-DF2": [12.6, "at once", "at once"], "optB88-vdW": [10.1, 11.4, 12.2], "spread": [2.5, null, null]}}}, "notes_on_the_results": {"doubts": ["The whole precursor binds more strongly once it has entered between the inhibitors, which is listed as a reaction."]}}, "HfO₂": {"note": "These take the layer as given, though r²SCAN+rVV10 doesn't show it to stay at 150 or 250 or 350 °C.", "cell": "1.19 nm², with 161 atoms in the slab and its layer, 1×1 k-points and a cutoff of 540 eV", "doubts": ["Some of these results are doubtful; see the notes after them."], "whole_molecule": {"held_by": "bonding of its Hf to the face's O, bonding of its Hf to an inhibitor's N, bonding of its Cl to the face's Hf, bonding of its Hf to an inhibitor's C, hydrogen bonding of its Cl to the face's H and hydrogen bonding of its Cl to an inhibitor's H", "shortest_distances_Å": {"its Cl to the face's Hf": 2.67, "its Hf to an inhibitor's N": 2.23, "its Hf to the face's O": 2.08}, "height_of_its_Hf_above_the_undisturbed_layer's_highest_heavy_atom_Å": -3.6, "bader_charge_of_the_bound_molecule_e": -0.27, "binding_energy_eV": {"r²SCAN+rVV10": -0.9, "rev-vdW-DF2": -0.46, "optB88-vdW": -0.72, "HSE06-D3(BJ)": -1.02, "ωB97M-V": -1.22, "spread": "0.76 eV (84%)"}, "vibrations": "estimated", "desorption": {"log10_prefactor_per_second_at_250_C": 18.2, "log10_rate_constant_per_second": {"r²SCAN+rVV10": [7.6, 9.6, 11.0], "rev-vdW-DF2": [12.9, "at once", "at once"], "optB88-vdW": [9.8, 11.4, 12.5], "HSE06-D3(BJ)": [6.3, 8.6, 10.1], "ωB97M-V": [3.9, 6.6, 8.5], "spread": [9.0, null, null]}}}, "notes_on_the_results": {"doubts": ["The whole precursor also has a lower state between the inhibitors. The rates don't wait in it, and so may be too high where it's cool.", "Other bonds changed too, or an inhibitor was pushed up, and the energies include that."]}}}, "comparison": {"about": "These are calculated steps on ideal slabs, and no forecast of whether or where a film grows, even where the methods agree. A rule that we built on such steps called 22 of 50 published cases of selective deposition rightly (44%), where always saying “no selectivity” gets 25. What follows comes from the same states as the rates above. The precursor's uptake is how often an empty site gains it for at least a second. Where the bound molecule stays that long, every collision is assumed to count, less any that a calculated saddle before that state turns back. Otherwise it's the collisions times the chance of its likeliest reaction that leaves its central atom there. It has a range where a product can fall back or carry that atom off, or where the whole molecule, if it ignored its neighbours, would fill most sites but leaves within a second, as the further step that uses that state up takes a second or no time. Where r²SCAN+rVV10 has a by-product leave within that second, its calculated exit is the further step, and gives no range. By our own criterion the inhibitor stays where a lone molecule takes the layer's form within 100 s at 100 Pa, and then can't return to the gas within a second. A form that loses an H to a metal, or an acidic one to a bare metallic nitride's N or a metal's adsorbed O (whose hop to the metal is assumed), stays instead unless it's over 0.2 eV uphill in free energy, with that H adsorbed or gone as H₂ at 0.1 Pa, and always where we lack the H's energy. The layer is then taken to be complete, unless heat removes one of its molecules, or takes one over the top of a scission on a metal (other than a β hydrogen's), within a second, which may only thin it, and the precursor then has no rate. Nor has it where a form that wouldn't last crosses such a top, or loses one of two fragments other than H, sooner than it returns to the gas. Otherwise, where no form stays the surface is taken to be clean, though a few molecules may still break there, and where only another form does, whose layer wasn't calculated, the precursor has no rate. A layer is full by our own cut-off on what a further molecule gains, and a missing molecule's site is as it was before the inhibitor came. Further bonds, cross-links and reactions of a molecule's leftover ligands are left out, and only a few sorts of loss were searched. A form that has given off a by-product is assumed not to return, though on a hydroxylated oxide it might, by taking a neighbouring OH's proton.", "the_inhibitor's_fate": {"Cu(111)": {"note": "These leave out its decomposition, which has no calculated rate.", "r²SCAN+rVV10": ["stays unless it decomposes", "stays but may not fill its layer", "stays only if its by-product can't return"], "rev-vdW-DF2": ["doesn't stay", "doesn't stay", "doesn't stay"], "optB88-vdW": ["reacts too slowly to stay", "doesn't stay", "doesn't stay"]}, "HfO₂": {"r²SCAN+rVV10": ["reacts too slowly to stay", "thins or decomposes", "thins or decomposes"], "rev-vdW-DF2": ["has no known fate (its layer's energies and a lone molecule's disagree)", "has no known fate (its layer's energies and a lone molecule's disagree)", "thins or decomposes"], "optB88-vdW": ["reacts too slowly to stay", "thins or decomposes", "thins or decomposes"], "ωB97M-V": ["reacts too slowly to stay", "thins or decomposes", "thins or decomposes"]}}, "log10_of_the_precursor's_uptake_on_Cu(111)_over_that_on_HfO₂": {"without the inhibitor": {"r²SCAN+rVV10": ["-3.0 to 0.0", "-5.5 to 0.0", "-7.2 to 0.0"], "rev-vdW-DF2": ["-8.8 to 0.0", "-10.2 to 0.0", "-11.1 to -0.1"], "optB88-vdW": ["-8.1 to 0.0", "-9.6 to 0.0", "-10.6 to 0.0"], "spread": [5.8, 4.7, 3.9]}}, "at_250_C": {"the inhibitor": "By r²SCAN+rVV10, on Cu(111) the inhibitor stays but may not fill its layer, and on HfO₂ it thins or decomposes. On Cu(111) the layer's form lasts only if the H that it loses is carried off. On Cu(111) the full layer's free energy is about 0.4 eV a cell above that of 1 of its 6 molecules, with its by-product at 0.1 Pa, so it may not fill. On Cu(111) no rate is given for the layer's loss by heat or H₂O. On HfO₂ heat removes a better-held molecule of the layer in about 10^-5 s (C₇H₈N* + H* → toluidine, +1.5 eV). What that leaves can differ from the calculated gap. By rev-vdW-DF2 and optB88-vdW, on Cu(111) it doesn't stay. By rev-vdW-DF2, on HfO₂ it has no known fate (its layer's energies and a lone molecule's disagree).", "without the inhibitor": "By r²SCAN+rVV10, on Cu(111) the precursor is taken up by reacting (HfCl₄ → HfCl₃* + Cl*), at about 10^-1 s⁻¹, or at about 10^4 s⁻¹ if that product, which can fall back, is used up at once. On HfO₂ the precursor binds by 2.8 eV and stays, and is assumed to be taken up at every collision, which is an upper limit, as any barrier on its way in is left out. Its calculated uptake is left undecided between the two by all 3 methods."}}, "run_times": {"about": "Measured hours of all the calculations that this pair draws on, most of which other records share. A card is a GPU.", "programs": ["dft", "dft", "PET-MAD-S 1.6.0", "dft-python", "simple-dftd3 1.7"], "r²SCAN+rVV10": {"core_hours": 1335.62}, "rev-vdW-DF2": {"core_hours": 220.29}, "optB88-vdW": {"core_hours": 194.81}, "HSE06-D3(BJ)": {"core_hours": 213.28, "card_hours": 0.06}, "ωB97M-V": {"core_hours": 807.07, "card_hours": 0.16}, "searches, and other runs": {"core_hours": 749.03, "card_hours": 0.32}}}